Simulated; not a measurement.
{"material": "amorphous Ga₈₇Mg₁₃ oxide", "family": "amorphous oxide semiconductors", "design": {"base": "Ga", "second": "Mg", "second_percent": 13, "third": null, "third_percent": 0, "fourth": null, "fourth_percent": 0}, "nominal_atomic_percent": {"Ga": 35.73, "Mg": 5.34, "O": 58.93}, "method": "One cell of this glass, which learned potentials quenched from the melt and DFT then relaxed. One cell's values scatter about the glass's. Springs kept the hot anions from pairing. So fast a quench leaves more disorder than a real glass has, and the composition may really crystallise or unmix. VASP then calculated the cells in r²SCAN+rVV10 at one k-point, without spin. A cell counts as relaxed if no force is over 0.15 eV/Å. A learned potential proposes how the ions follow a strain or a field, and directions in which it slides are pinned. That can leave one cell's modulus a fifth too high. The moduli are Voigt's averages, an upper bound. Neighbours are counted within 1.32 times the cation's usual distance to its three nearest anions, and their means are over the cations. The mean bond length averages each kind of bond's median. The formation energy is from the elements' crystals and molecules, whose runs had their own cutoff and k-meshes, with no correction. The electrons' responses are plain r²SCAN's. The spectrum is of independent electrons on a finer mesh, with the empty bands raised by HSE06's shift. Tauc's line is fitted where α is 30,000 to 200,000 per cm, and no gap is given where it ends well below the cells' lowest transitions. The index is at 633 nm, from ε∞ in a finite field, with that spectrum's dispersion.", "check_against_measurements": {"summary": "Against measurements on dense films and bulk glasses of oxides and oxynitrides, this method's mean error, and its root-mean-square error in a change, were: density 1% low and 5% (45 cases); Young's modulus 18% low and 21% (29 cases); index 1% high and 3% (34 cases); dielectric constant κ 3% low and 37% (76 cases); Tauc gap 13% low and 23% (31 cases, and 1 with no value). Over amorphous materials of all sorts, they were 1% high and 2% for 50 bond lengths, and 1% high and 13% for 53 coordination numbers. No formation energy or thermal conductivity was compared.", "properties": {"density": {"bar": "met", "least_change_taken_as_resolved": "12%"}, "Young's modulus": {"bar": "missed, with an error in a change of 21% (23% among films), against a bar of 11% and 64% for predicting no change", "least_change_taken_as_resolved": "26%"}, "refractive index": {"bar": "missed, with an error in a change of 4.1% among films, against a bar of 3.5% and 19% for predicting no change", "least_change_taken_as_resolved": "7%"}, "dielectric constant κ": {"bar": "missed, with an error in a change of 37% (45% among films), against a bar of 15% and 90% for predicting no change", "least_change_taken_as_resolved": "57%"}, "mean bond length": {"bar": "missed, with an error in a change of 2.7% among films, against a bar of 2% and 22% for predicting no change", "least_change_taken_as_resolved": "4%"}, "mean coordination number": {"bar": "missed, with an error in a change of 13% (15% among films), against a bar of 10% and 69% for predicting no change", "least_change_taken_as_resolved": "17%"}}}, "atoms_in_the_cell": {"Ga": 36, "Mg": 5, "O": 59}, "density_g_per_cm3": 5.247, "youngs_modulus_gpa": 97.01, "mean_coordination": 4.634, "mean_bond_length_angstrom": 1.916, "formation_energy_ev_per_atom": -2.097, "static_dielectric_constant": 16.677, "refractive_index": 1.906, "bulk_modulus_gpa": 105.488, "shear_modulus_gpa": 36.017, "electronic_dielectric_constant": 3.527, "hse06_gap_between_levels_at_gamma_ev": 3.354, "failures": [], "structure_from_the_learned_potential": {"cubic_cell_side_angstrom": 10.452, "positions_angstrom": {"Ga": [[8.835, 6.272, 3.829], [9.895, 3.473, 8.534], [0.602, 1.684, 6.211], [5.916, 6.578, 5.476], [2.767, 10.288, 7.162], [8.634, 1.202, 3.988], [1.616, 1.379, 9.472], [5.155, 0.749, 5.712], [8.105, 4.047, 5.837], [7.485, 9.085, 5.228], [6.39, 6.535, 2.294], [5.178, 8.543, 7.778], [0.158, 9.226, 4.657], [9.95, 2.259, 1.142], [1.173, 3.722, 3.741], [4.974, 9.304, 1.154], [8.155, 8.937, 2.244], [8.051, 1.156, 7.236], [0.138, 9.536, 7.884], [2.723, 7.635, 5.666], [5.078, 4.288, 1.022], [0.272, 9.811, 1.446], [0.475, 6.688, 2.037], [6.718, 1.731, 1.621], [2.896, 7.525, 0.561], [3.417, 3.298, 8.785], [1.904, 4.296, 0.874], [8.002, 9.143, 9.507], [3.628, 1.849, 2.571], [6.316, 6.326, 9.365], [3.158, 3.168, 5.619], [6.671, 3.372, 9.264], [3.329, 9.285, 3.407], [5.242, 0.634, 9.203], [0.529, 6.406, 9.234], [5.932, 3.539, 4.156]], "Mg": [[8.81, 7.068, 7.265], [3.193, 6.104, 7.842], [0.53, 5.243, 5.969], [3.549, 5.895, 3.353], [8.546, 4.916, 0.506]], "O": [[10.318, 5.15, 8.007], [0.98, 9.96, 6.252], [2.451, 1.611, 6.492], [3.387, 8.494, 7.158], [3.502, 3.375, 1.431], [2.407, 2.187, 3.875], [8.903, 10.265, 8.266], [9.224, 3.174, 10.216], [5.857, 0.477, 0.616], [6.696, 3.342, 0.75], [4.033, 8.698, 10.163], [0.624, 3.453, 1.985], [7.732, 2.903, 4.413], [8.959, 9.525, 0.668], [8.006, 5.584, 2.271], [8.948, 5.693, 5.684], [7.807, 7.393, 9.064], [1.733, 3.412, 9.723], [4.915, 2.553, 5.445], [9.203, 8.478, 5.648], [1.682, 10.133, 8.73], [7.038, 7.22, 4.054], [0.345, 1.928, 8.093], [5.485, 2.107, 2.944], [0.692, 0.955, 0.602], [1.847, 8.417, 4.202], [8.514, 1.66, 2.141], [3.187, 4.174, 7.236], [3.986, 7.909, 2.294], [6.552, 8.035, 6.467], [6.629, 1.729, 8.55], [4.211, 6.843, 4.937], [10.364, 10.403, 3.219], [2.337, 6.372, 9.596], [2.311, 5.9, 1.749], [4.611, 0.169, 7.424], [9.525, 7.833, 2.908], [1.251, 8.283, 1.25], [5.302, 4.95, 2.933], [0.191, 5.615, 3.599], [4.905, 4.055, 9.513], [3.551, 1.549, 9.401], [6.933, 0.326, 5.993], [6.578, 8.314, 1.566], [1.674, 6.578, 6.626], [4.266, 9.914, 4.815], [9.392, 0.994, 5.665], [10.315, 5.861, 0.45], [6.242, 9.493, 8.989], [7.531, 4.936, 9.166], [3.55, 0.07, 2.048], [6.366, 4.801, 5.593], [0.296, 3.348, 5.364], [5.573, 6.059, 0.624], [5.075, 6.681, 8.087], [10.237, 7.865, 8.423], [7.62, 10.065, 3.619], [8.448, 3.03, 7.321], [2.587, 4.636, 4.546]]}}, "structure_relaxed_by_dft": {"cubic_cell_side_angstrom": 10.42, "positions_angstrom": {"Ga": [[8.788, 6.264, 3.829], [9.879, 3.452, 8.506], [0.593, 1.675, 6.175], [5.894, 6.548, 5.54], [2.773, 10.232, 7.056], [8.616, 1.196, 3.965], [1.637, 1.362, 9.406], [5.128, 0.76, 5.704], [8.133, 4.018, 5.799], [7.464, 9.04, 5.208], [6.332, 6.548, 2.302], [5.164, 8.515, 7.795], [0.147, 9.154, 4.605], [9.923, 2.227, 1.12], [1.134, 3.729, 3.716], [4.985, 9.271, 1.134], [8.16, 8.935, 2.22], [8.025, 1.143, 7.212], [0.151, 9.501, 7.835], [2.691, 7.613, 5.646], [5.033, 4.282, 1.017], [0.324, 9.79, 1.425], [0.508, 6.688, 2.063], [6.685, 1.736, 1.64], [2.939, 7.444, 0.569], [3.404, 3.32, 8.754], [1.825, 4.348, 0.819], [8.001, 9.107, 9.482], [3.572, 1.86, 2.537], [6.288, 6.289, 9.351], [3.133, 3.176, 5.602], [6.684, 3.352, 9.252], [3.303, 9.256, 3.388], [5.226, 0.642, 9.182], [0.559, 6.375, 9.182], [5.911, 3.536, 4.153]], "Mg": [[8.798, 7.016, 7.281], [3.195, 6.115, 7.796], [0.536, 5.233, 5.94], [3.542, 5.876, 3.371], [8.547, 4.898, 0.521]], "O": [[10.266, 5.142, 7.963], [1.0, 9.896, 6.183], [2.436, 1.632, 6.493], [3.381, 8.421, 7.166], [3.437, 3.388, 1.403], [2.368, 2.199, 3.867], [8.88, 10.22, 8.223], [9.169, 3.147, 10.177], [5.829, 0.488, 0.627], [6.672, 3.353, 0.776], [4.042, 8.63, 10.116], [0.595, 3.449, 1.963], [7.719, 2.889, 4.368], [8.983, 9.509, 0.654], [7.97, 5.61, 2.247], [8.929, 5.691, 5.671], [7.785, 7.356, 9.054], [1.689, 3.403, 9.648], [4.898, 2.568, 5.455], [9.18, 8.436, 5.648], [1.71, 10.086, 8.663], [6.997, 7.217, 4.068], [0.317, 1.881, 8.056], [5.429, 2.097, 2.95], [0.74, 0.959, 0.59], [1.824, 8.319, 4.13], [8.489, 1.632, 2.117], [3.152, 4.2, 7.203], [4.052, 7.888, 2.322], [6.532, 8.037, 6.478], [6.626, 1.71, 8.527], [4.2, 6.818, 4.948], [10.349, 10.383, 3.198], [2.37, 6.267, 9.578], [2.338, 5.903, 1.772], [4.601, 0.161, 7.415], [9.523, 7.83, 2.927], [1.288, 8.252, 1.228], [5.275, 4.937, 2.939], [0.182, 5.591, 3.594], [4.914, 4.055, 9.468], [3.558, 1.57, 9.389], [6.901, 0.328, 5.949], [6.597, 8.295, 1.527], [1.627, 6.586, 6.636], [4.036, 9.964, 4.893], [9.359, 0.969, 5.644], [10.366, 5.779, 0.464], [6.234, 9.463, 8.997], [7.538, 4.926, 9.163], [3.518, 0.068, 2.026], [6.382, 4.779, 5.588], [0.233, 3.346, 5.341], [5.484, 6.074, 0.629], [5.089, 6.617, 8.017], [10.199, 7.851, 8.449], [7.588, 10.036, 3.597], [8.416, 3.018, 7.305], [2.542, 4.653, 4.551]]}}, "run_times": ["melt and quench on the learned potential PET-MAD-S 1.6 (with VASP's single points, to correct its pressure), 6 runs (100 to 102 atoms): 1,604 to 2,469 s each on 16 vCPUs (AMD EPYC, Intel Xeon).", "r²SCAN+rVV10 relaxation in VASP, 6 runs (100 to 102 atoms): 449 to 2,394 s each on 16 vCPUs (AMD EPYC, Intel Xeon).", "r²SCAN response to a field in VASP, 4 runs (100 to 102 atoms): 1,132 to 2,991 s each on 16 vCPUs (AMD EPYC, Intel Xeon).", "r²SCAN+rVV10 force constants in VASP, 4 runs (100 to 102 atoms): 754 to 2,404 s each on 16 vCPUs (AMD EPYC, Intel Xeon).", "r²SCAN+rVV10 elastic constants in VASP, 6 runs (100 to 102 atoms): 1,659 to 3,484 s each on 16 vCPUs (AMD EPYC, Intel Xeon).", "HSE06 levels in VASP, 4 runs (100 to 102 atoms): 273 to 695 s each on 16 vCPUs (AMD EPYC, Intel Xeon).", "r²SCAN optical spectrum in VASP, 4 runs (100 to 102 atoms): 1,388 to 3,761 s each on 16 vCPUs (AMD EPYC, Intel Xeon)."]}